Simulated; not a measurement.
{"formula": "CsAgCeCl6", "space_group": "P-31c", "property": "refractive index and optical absorption", "method": {"name": "r²SCAN+rVV10 by independent particles, moved to HSE06's gap, without excitons, local fields, phonons or spin–orbit coupling", "program": "dft", "known_error": "In our tests on 54 crystals with direct gaps over 1.2 eV, it missed the refractive index measured below the gap by 3% on average, while Abbe numbers were about a quarter too high, and absorption near the edge was often only half the measured."}, "notes": ["The onsets share the error of HSE06's gap. In our three tests on gaps that end in an empty f level, HSE06 without spin–orbit coupling lay 0 to 1.1 eV above the measured optical gap.", "Coordinates of k are in the reciprocal axes of the conventional cell.", "The remaining notes are on the crystal's structure and ground state.", "r²SCAN+rVV10 puts Cu's and Ag's filled d levels too high, so such a compound's gap is typically 1 to 2 eV too narrow, and can close."], "caution": "Some of these results are doubtful; see the notes after them.", "values": {"refractive_index_at_long_wavelengths": 1.79, "electronic_permittivity": 3.22, "refractive_index_at_589_nm": 2.16, "refractive_index_at_589_nm_by_polarisation": {"across c": 2.31, "along c": 1.83}, "birefringence_at_long_wavelengths": 0.099, "birefringence_at_589_nm": 0.484, "abbe_number": null, "onset_of_direct_absorption_at_1_per_μm_eV": 2.21, "onset_above_band_gap_eV": 0.12, "onset_of_direct_absorption_at_10_per_μm_eV": 2.26, "direct_absorption_at_589_nm_per_μm": 0.25, "efficiency_of_an_ideal_solar_cell_0.5_μm_thick_by_direct_absorption_percent": 12.1}, "structure": {"cell": {"a": 6.751, "c": 15.987}, "sites": [["Cs", "2b", 0, 0, 0], ["Ag", "2c", "1/3", "2/3", 0.25], ["Ce", "2d", "2/3", "1/3", 0.25], ["Cl", "12i", 0.0091, 0.36, 0.6526]], "relaxed_in": "r²SCAN+rVV10", "starting_structure": "a calculated one from the Alexandria database"}, "ground_state": {"method": "r²SCAN+rVV10", "program": "dft", "energy_above_hull_meV_per_atom": 59, "magnetic_order": "none"}, "notes_on_the_results": {"notes": ["Every transition is moved up by 1.30 eV, which makes the least direct gap 2.10 eV, as in HSE06. That is also its band gap, to within 0.02 eV.", "The transition across r²SCAN+rVV10's least direct gap, at a point near k = (0.66, −0.33, 0.36), is forbidden or nearly so: its Kane energy 2|p|²/m is under 0.01 eV. No transition at that point up to 3.0 eV higher has a mean Kane energy of 1 eV.", "The polarisations' onsets lie close together: their spread, from where one reaches 1 per μm to where all do, is 0.04 eV.", "Up to 9 eV, the mean ε₂, smoothed by 0.1 eV, has 5 peaks, of which the lowest in energy and the most prominent are 3.3 at 2.4 eV, 0.92 at 4.6 eV, 2.8 at 5.6 eV and 2.8 at 7.7 eV.", "Light of 589 nm lies above the direct gap, so the index there is the real part of a complex one, which we haven't tested and which can change fast with the wavelength. The mean index doesn't rise from 656 nm to 486, where it is 1.97 and 1.47, so it has no Abbe number.", "Sunlight (AM1.5G) offers 12.6 mA/cm² above the band gap of 2.09 eV, of which a film 500 nm thick on a mirror, with no reflection at its front, absorbs 7.4. With only the radiative loss of a perfect absorber with that gap, a film's efficiency would be 12.1%. That is as uncertain as the absorption near the edge.", "The shift exceeds the gap that it corrects, so the strength of the absorption near the edge is uncertain. r²SCAN+rVV10 misplaces the f levels of Ce, so the transitions from or to them are unreliable.", "Spin–orbit coupling, which is left out, narrows the least direct gap by 0.16 eV, and may move the onsets by as much. The absorption at 589 nm could then be much stronger."]}, "run_times": {"this_property": ["HSE06 single point with band energies (18 atoms, 32 k-points, bands at 1 k-point): 94 s on 32 vCPUs (AMD EPYC).", "r²SCAN+rVV10 single point with independent-particle optics (18 atoms, 75 k-points, 214 bands, k·p interpolation between the k-points): 32 s on 16 vCPUs (AMD EPYC).", "r²SCAN+rVV10 single point with independent-particle optics (18 atoms, 75 k-points, 1 k-point for the optics, 55 empty bands): 30 s on 16 vCPUs (AMD EPYC).", "Together these used 67 vCPU-minutes."]}}